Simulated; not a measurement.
{"formula": "Ba5SrAu4", "space_group": "C2/m", "property": "Bader charges", "method": {"name": "r²SCAN, with Bader's analysis of the density", "program": "our DFT code", "known_error": "In our tests on over 100 crystals, our DFT code's and VASP's mean charges of an element differed by 0.01 e in the median, and by about 0.3 e at most, in perchlorates, where our DFT code's match a calculation with all the electrons."}, "notes": ["Sites are numbered by element in the order of the structure's list, and are given only where an element's atoms differ by 0.05 e or more.", "A Bader charge is not an oxidation state: in a salt it's usually smaller, and in an alloy it also counts how the atoms share the space.", "Our own script averages the atoms' charges, and gives any maximum of the density on a bond between two like atoms of a non-metal or metalloid to those atoms.", "Electrons between the atoms, as in an electride, count as an atom's unless the density has a maximum there.", "The values leave out spin–orbit coupling."], "values": {"mean_charges_e": {"Ba": 0.92, "Sr": 1.39, "Au": -1.5}, "charges_of_unlike_sites_e": {"Ba1": 0.9, "Ba2": 1.04, "Ba3": 0.82, "Au1": -1.53, "Au2": -1.47}, "mean_basin_volumes_Å3": {"Ba": 44.5, "Sr": 21.9, "Au": 47.0}}, "structure": {"cell": {"a": 20.308, "b": 4.69, "c": 9.349, "beta": 103.89}, "sites": [["Ba", "2a", 0, 0, 0], ["Ba", "4i", 0.3339, 0, 0.6511], ["Ba", "4i", 0.3374, 0, 0.1766], ["Sr", "2c", 0, 0, 0.5], ["Au", "4i", 0.1658, 0, 0.5898], ["Au", "4i", 0.4994, 0, 0.7449]], "relaxed_in": "r²SCAN", "starting_structure": "a calculated one from the Alexandria database"}, "ground_state": {"method": "r²SCAN", "program": "our DFT code", "energy_above_hull_meV_per_atom": 29, "magnetic_order": "none"}, "run_times": {"this_property": ["Our DFT code, r²SCAN single point with Bader charges (10 atoms, 240 k-points): 21 s on 16 vCPUs (AMD EPYC)."]}}